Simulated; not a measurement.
{"formula": "YH3", "space_group": "P-3c1", "property": "Bader charges", "method": {"name": "r²SCAN, with Bader's analysis of the density", "program": "our DFT code", "known_error": "In our tests on over 100 crystals, our DFT code's and VASP's mean charges of an element differed by 0.01 e in the median, and by about 0.3 e at most, in perchlorates, where our DFT code's match a calculation with all the electrons."}, "notes": ["A Bader charge is not an oxidation state: in a salt it's usually smaller, and in an alloy it also counts how the atoms share the space.", "Our own script averages the atoms' charges, and gives any maximum of the density on a bond between two like atoms of a non-metal or metalloid to those atoms."], "caution": "The crystal's structure or ground state is in some doubt; see the notes after the results.", "values": {"mean_charges_e": {"Y": 1.97, "H": -0.66}, "mean_basin_volumes_Å3": {"Y": 13.7, "H": 8.2}}, "structure": {"cell": {"a": 6.333, "c": 6.608}, "sites": [["Y", "6f", 0.3374, 0, 0.25], ["H", "2a", 0, 0, 0.25], ["H", "4d", "1/3", "2/3", 0.1887], ["H", "12g", 0.0315, 0.3526, 0.9091]], "relaxed_in": "r²SCAN", "starting_structure": "a measured one, of the deuterated compound, from the Crystallography Open Database"}, "ground_state": {"method": "r²SCAN", "program": "our DFT code", "energy_above_hull_meV_per_atom": 0, "magnetic_order": "none"}, "notes_on_the_results": {"notes": ["The remaining notes are on the crystal's structure and ground state.", "In r²SCAN, a gap as narrow as this crystal's is often half the real one, or less."]}, "run_times": {"this_property": ["Our DFT code, r²SCAN single point with Bader charges (24 atoms, 486 k-points): 7 s on 16 vCPUs (AMD EPYC)."]}}